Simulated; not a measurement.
{"formula": "ZnV2O6", "space_group": "C2/m", "property": "point defect", "of": {"defect": "Ho on Zn's site"}, "method": {"name": "HSE06 supercell at one k-point, with the atoms held where r²SCAN left them after a search in PBEsol, and corrected for its size, with the 4f electrons of Ho held in the core, as many as Ho³⁺ has", "program": "VASP 6.6.1, with our DFT code for the band gap and the permittivities, and pydefect 0.10.1 for the correction", "known_error": "This sort of defect wasn't checked systematically, but donors' levels deeper than 0.1 eV were 0.3 eV from measured ones on average, and anion vacancies' 0.5 eV; any level at which the 4f shell of Ho gains or loses an electron is missing, and so is any charge that needs one."}, "notes": ["Charges from +1 to −1 were calculated, in a supercell of 72 atoms whose images lie 9.6 Å apart. There, at one mean-value k-point, away from Γ, VASP relaxed ten defect structures with PBEsol, and then, with r²SCAN, the best at each charge that the defect held. A relaxation stops, often at its first step in the second functional, once it is predicted to gain under 4 meV more in the first or 8 meV in the second, and that gain is counted. One that runs out of steps may have up to 50 meV left. The size correction (after Kumagai and Oba) uses a static permittivity of 10 to 27 by axis.", "Each charge's spin was chosen in PBEsol, at a k-point that splits degenerate levels, so a higher one may be the true one. Only the nearest neighbours are listed, so longer bonds may be left out.", "In such a compound of V, HSE06's gap may be too wide as well as too narrow, and the levels' depths err with it.", "The remaining notes are on the crystal's structure and ground state.", "A measured crystal that otherwise matches it is reported with a distortion to a lower symmetry, which the calculated one lacks.", "In our tests on thirteen oxides of pentavalent V, the gap in r²SCAN was from 13% narrower than the measured one to 30% wider, and more often wider."], "caution": "Some of these results are doubtful; see the notes after them.", "values": {"host_band_gap_eV": 3.82, "stable_charges": null, "transition_levels": [{"charges": "+1/0", "above_valence_band_eV": 2.53, "below_conduction_band_eV": 1.29}, {"charges": "0/-1", "above_valence_band_eV": null, "below_conduction_band_eV": null}]}, "structure": {"cell": {"a": 9.265, "b": 3.477, "c": 6.633, "beta": 110.34}, "sites": [["Zn", "2a", 0, 0, 0], ["V", "4i", 0.1958, 0, 0.6607], ["O", "4i", 0.0379, 0, 0.7276], ["O", "4i", 0.3059, 0, 0.4325], ["O", "4i", 0.3458, 0, 0.8888]], "relaxed_in": "r²SCAN", "starting_structure": "a measured one from the Crystallography Open Database"}, "ground_state": {"method": "r²SCAN", "program": "our DFT code", "energy_above_hull_meV_per_atom": 4, "magnetic_order": "none"}, "notes_on_the_results": {"notes": ["VASP then ran HSE06 on three of the defect's structures and on the perfect cell, with the atoms held. Those are the states that were stable in r²SCAN or might become so, and the hybrid hasn't tested any other charge. The valence-band top is the perfect cell's highest level, moved by r²SCAN's step from its k-point to the true top, and the gap of 3.8 eV is HSE06's by our DFT code.", "The study in r²SCAN has these doubts. At a charge of −1, but for the move of the conduction-band bottom to HSE06's, electrons are bound hardly more deeply than in the perfect crystal, if at all, and may lie on the host. So that charge isn't counted. Whether a charge more negative than 0 is stable isn't known, since that turns on an energy that this method can't give. The hybrid ran only on its structures, so a level beside a charge of −1 isn't settled here either.", "As the Fermi level rises through the gap, the defect's charge seems to go from +1 to 0, then −1. (+1/0) lies 2.53 eV above the valence-band top and 1.29 eV below the conduction-band bottom. (0/−1) isn't settled, and came out 3.27 eV above the valence-band top and 0.55 eV below the conduction-band bottom.", "Counting from the valence-band top, the study from r²SCAN's energies, in the same gap, has (+1/0) at 2.82 eV; (0/−1) at 3.61 eV. Not all of that study's levels are settled.", "At a charge of +1, it has 6 O at 2.18 to 2.30 Å, where Zn had 6 O at 1.96 to 2.21 Å. At a charge of 0, with one unpaired electron and 83% of the atoms' spin on one V, it has 7 O at 2.17 to 2.49 Å, where Zn had 6 O at 1.96 to 2.21 Å, and lies 0.4 Å off the site. At a charge of −1, with two unpaired electrons and 72% of the atoms' spin on two V, it has 7 O at 2.18 to 2.46 Å, where Zn had 6 O at 1.96 to 2.21 Å, and lies 0.4 Å off the site.", "At a charge of −1, HSE06 leaves a force of 2.2 eV/Å, net of any in the perfect cell, on an atom, so that state might gain up to some tenths of an eV by relaxing.", "The 4f electrons of Ho are held in the core, so any band edge, level or trapping that they would bring is left out. At a charge of −1 the extra electrons spread widely from each of the search's usual starting structures that settled in PBEsol, whose conduction band lies too low. So four distorted starting structures were relaxed again at a k-point where that band lies 0.10 eV higher. None gave a settled structure with those electrons localised in the gap. A DX centre isn't ruled out.", "The remaining notes are on the crystal's structure and ground state.", "The crystal's relaxation began in space group C2 with 9 atoms in the primitive cell, and ended within 0.03 Å of the higher symmetry of space group C2/m."]}, "run_times": {"this_property": ["Our DFT code, r²SCAN single point (9 atoms, 108 k-points): 6 s on 4 vCPUs (AMD EPYC).", "Our DFT code, HSE06 single point with band energies (9 atoms, 108 k-points, bands at 5 k-points): 45 s on 16 vCPUs (AMD EPYC).", "Our DFT code, r²SCAN single point with band energies (9 atoms, 240 k-points, bands at 4 k-points): 20 s on 4 vCPUs (Intel Xeon).", "Our DFT code, r²SCAN DFPT Γ-point phonons, permittivity and Born charges with their ground state (9 atoms, 144 k-points, further k-points of its own for the field's response): 17 s on 16 vCPUs (AMD EPYC).", "pydefect, finite-size charge corrections, 11 runs: 2 to 3 s each on 4 vCPUs, summing to 25 s.", "Its runs, timed or not, include those on the perfect crystal, and the semilocal search for the defect's structures."]}}